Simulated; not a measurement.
{"title": "W dissolved in Ti", "series": ["Guests in Ti, on the host's site", "W in elemental metals, on the host's site"], "method": "Plane-wave PAW DFT in our DFT code, in a neutral periodic cell of the ideal crystal, of fixed size, at 0 K, with no zero-point energy or spin–orbit coupling. The learned potential PET-OMat-S 1.0 proposed starting structures, and gives none of the values. r²SCAN relaxed them with quicker settings: a 2×2×2 k-mesh, a smearing of 0.2 eV, coarser grids, larger cores for a host's late metals, and plane waves that fade out around 390 eV. r²SCAN's energies are single points at those structures, on a 6×6×5 mesh (interpolated from a coarser one) with that cutoff at 390 eV and a search for lower electronic and magnetic states, and are extrapolated from a smearing of 0.1 eV to none. PBEsol, RPBE and optB86b-vdW gave single points on the coarse mesh, with spin only where r²SCAN has moments and with those structures stretched to each one's own lattice, and take r²SCAN's correction for the mesh.", "definitions": "A solution energy is that of putting one guest atom in the crystal, and is positive where that costs energy. The guest comes from body-centred cubic W. A removed host atom joins the host. A relaxation volume is by how much the defect would swell the crystal at a fixed shape (which the bulk modulus also assumes), from the cell's pressure. The strain energy is roughly what that swelling would take off the solution energy, and hasn't been taken off. A route's highest saddle includes the making of any vacancy, and so is its activation energy in equilibrium, along its easiest direction. Routes and sites that aren't listed aren't compared, and may be lower.", "known_errors": "These solution energies haven't been checked against measurements. In metals, solutes' activation energies by vacancies were on average 6% off the measured ones, and their differences 74%. That misses our mark for the differences. In tests, a final mesh 1.6 times as dense moved 9 solution energies by 0.03 eV on average (0.9% of their size, and 0.06 eV at most). Cells of twice the size moved 15 solution energies by 0.05 eV on average (1.4% of their size, and 0.19 eV at most). VASP in our DFT code's place moved 9 solution energies by 0.01 eV on average (0.3% of their size, and 0.03 eV at most).", "doubts": ["Some of these results are doubtful; see the notes after them."], "host": {"name": "Ti", "structure": "hexagonal close-packed", "space_group": "P6_3/mmc (194)", "r²SCAN lattice constants, Å": [2.936, 2.936, 4.639], "r²SCAN bulk modulus, GPa": 117, "supercell": "96 sites, at least 11.74 Å from their images"}, "sites": {"on the Ti site": {"solution energy, eV": {"r²SCAN": 0.82, "PBEsol": 0.74, "RPBE": 0.75, "optB86b-vdW": 0.69}, "agreement": "r²SCAN, PBEsol, RPBE and optB86b-vdW put it from 0.69 to 0.82 eV, a spread of 16% of r²SCAN's value.", "in r²SCAN": {"guest's nearest atoms' distances, Å": {"Ti": [2.84, 2.84, 2.86, 2.86, 2.87, 2.87, 2.87, 2.88, 2.89, 2.91, 2.92, 2.93]}, "guest's moment, μB": 0.0, "relaxation volume, Å³": -2.4, "those distances in the perfect crystal, Å": {"Ti": [2.87, 2.87, 2.87, 2.87, 2.87, 2.87, 2.94, 2.94, 2.94, 2.94, 2.94, 2.94]}, "guest's distance from the site, Å": 0.04, "largest move of a host atom, Å": 0.04, "strain energy of the fixed cell, eV": 0.0, "atoms around the guest (x y z from it, Å)": "Ti 1.42 -0.80 -2.32; Ti 1.42 -0.80 2.33; Ti -1.46 -0.80 -2.32; Ti -1.46 -0.80 2.32; Ti -0.02 1.69 -2.32; Ti -0.03 1.69 2.32; Ti 1.43 -2.49 0.00; Ti 2.88 0.03 0.00; Ti -1.47 -2.49 0.00; Ti 1.43 2.54 0.00; Ti -2.92 0.04 0.00; Ti -1.48 2.53 0.00"}}}, "compared": {"each route's highest saddle over the guest on its lowest site, eV": {"by vacancies": {"r²SCAN": 2.81, "PBEsol": 2.65, "RPBE": 2.58, "optB86b-vdW": 2.61}}}, "notes_on_the_results": {"doubts": ["The route by vacancies has doubts, which its own record lists."]}, "run_times": ["r²SCAN relaxation of the perfect supercell, in our DFT code (96 atoms): 96 s on 16 vCPUs (AMD EPYC).", "r²SCAN single points at the full cutoff, on the fine mesh with a search for lower electronic states, and on the coarse mesh, in our DFT code, 2 runs (96 atoms): 514 to 1,122 s each on 16 vCPUs (AMD EPYC).", "single points in PBEsol, RPBE, optB86b-vdW, in our DFT code, 2 runs (96 atoms): 118 to 170 s each on 8 vCPUs (AMD EPYC).", "relaxations of a reference crystal or molecule in each functional, in our DFT code, 4 runs (1 to 2 atoms): 4 to 12 s each on 8 vCPUs (AMD EPYC).", "a search for single sites' forms with the learned potential PET-OMat-S 1.0, which only proposes structures (96 atoms): 63 s on 4 vCPUs (AMD EPYC).", "r²SCAN relaxations of one site, in our DFT code (96 atoms): 303 s on 8 vCPUs (AMD EPYC)."]}